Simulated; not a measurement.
{"series": "The residual resistivity of amorphous Ir–Si", "what_changes": "the share of Si", "about": "These values are gathered from the members' own records, and the series may have further members that aren't given here. A pair of members is compared in the methods that have both. The methods disagree on it if two put it in opposite orders, each by more than any stated margin, and it's otherwise too close to tell if one is within that margin. Signs are counted likewise. A percentage is null where the mean size is within the margin. Agreement between methods doesn't show that they're right.", "quantities": [{"quantity": "the residual resistivity, in µΩ·cm", "methods_and_checks": ["The Kubo–Greenwood formula on plane-wave DFT in VASP, with our own extrapolation from an added scattering rate η to none, in three glasses of about 140 atoms that a learned potential quenched, with their atoms at rest after relaxations by a learned potential and then PBEsol. The cells' scatter leaves a value unsure by several per cent or more, in all the methods alike, so close members' order is unsure. We haven't tested the size of the glass's cell, or the speed of its quench. This method missed its lab check on glasses. r²SCAN (or PBEsol, for one with moments) was off by a factor of 1.5 on average, where our limit for passing is 1.35, against the measured resistivities of 14 amorphous alloys of transition metals with Si, Al or N. It was too low for 12 of them, and sevenfold too low for the richest in Si. It also put two of Ti with Si in the wrong order, among three pairs that differ only in composition. All were of two elements, only one had N, and none had Cu, Ru, Rh, Ir, B, C, O or two transition metals."], "members": [{"member": "20.0 at.% Si", "r²SCAN": 130.0, "PBEsol": 126.0, "LDA": 125.0}, {"member": "35.0 at.% Si", "note": "A relaxation stopped early, with forces of up to 0.12 eV/Å and pressures of up to 0.1 GPa.", "r²SCAN": 215.0, "PBEsol": 206.0, "LDA": 202.0}, {"member": "50.0 at.% Si", "note": "Above about 300 µΩ·cm, localisation and the functionals' too small gaps matter, so the true value may be far higher.", "r²SCAN": 407.0, "PBEsol": 376.0, "LDA": 370.0}, {"member": "65.0 at.% Si", "note": "Above about 300 µΩ·cm, localisation and the functionals' too small gaps matter, so the true value may be far higher. In our lab check, glasses with 65% of Si or more came out too low, by up to sevenfold.", "r²SCAN": 452.0, "PBEsol": 408.0, "LDA": 404.0}, {"member": "80.0 at.% Si", "note": "Above about 300 µΩ·cm, localisation and the functionals' too small gaps matter, so the true value may be far higher. In our lab check, glasses with 65% of Si or more came out too low, by up to sevenfold. A relaxation stopped early, with forces of up to 0.11 eV/Å and pressures of up to 0.1 GPa.", "r²SCAN": 365.0, "PBEsol": 322.0, "LDA": 320.0}], "agreement": {"margin": 10.0, "all methods": {"on_each_member's_sign": {"agree": 5, "disagree": 0}, "on_each_pair's_order": {"agree": 10, "disagree": 0}}, "PBEsol against r²SCAN": {"on_each_member's_sign": {"agree": 5, "disagree": 0}, "on_each_pair's_order": {"agree": 10, "disagree": 0}, "mean_difference": -26.2, "mean_absolute_difference_as_percent_of_the_mean_size": 8.3, "mean_absolute_difference_in_changes_between_members_as_percent_of_their_mean_size": 13.6}, "LDA against r²SCAN": {"on_each_member's_sign": {"agree": 5, "disagree": 0}, "on_each_pair's_order": {"agree": 10, "disagree": 0}, "mean_difference": -29.6, "mean_absolute_difference_as_percent_of_the_mean_size": 9.4, "mean_absolute_difference_in_changes_between_members_as_percent_of_their_mean_size": 14.1}}}]}